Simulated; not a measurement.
{"material": "amorphous Ga₀.₉Si₀.₁O₁.₅₅ on monolayer MoS₂", "family": "amorphous insulators on monolayer channels", "design": {"channel": "MoS2", "host": "Ga", "guest": "Si", "share": 0.1, "nitrogen": 0}, "what": "one cell of amorphous Ga₀.₉Si₀.₁O₁.₅₅", "formula": "Ga44O76Si5", "method": "Quenched from the melt with the learned potential PET-MAD, which also gave the vibrations, and relaxed with its cell in r²SCAN (our DFT code). The gap with vibrations is from one snapshot, so its difference from the gap at rest is noisy. A gap is at Γ. It passes over one filled level for every 20 anions, and up to as many empty ones that are spread over fewer than ten atoms. The optical permittivity is from r²SCAN in VASP.", "check_against_measurements": {"summary": "This method failed its check, against 20 barriers for holes by photoemission on MoS₂ and WS₂ of one or more layers. A change of insulator was 1.31 eV off (root mean square), where 0.5 was allowed and predicting no change gives 1.28. The values were 1.0 eV off, and the worst, one each of TiO₂ and ZnO, 2.5 eV. Three changes of channel on silica were 0.95 eV off, against 0.57. Six conduction edges by internal photoemission were from 0.4 eV too low to 1.4 eV too high. These figures are from before hydrogen was tethered to the anions in the melt. The channel's gap, which the barrier for electrons subtracts, is unchecked, as are the density, the permittivity and the bonds.", "properties": {}}, "caveats": ["By our own rule, a cell is partly crystallised if its cations' strongest Bragg peak is over half a perfect crystal's. Glassy ones have 0.15 to 0.4 of it, and some lie between.", "The hybrid's gaps of these glasses can miss those of real films by about 2 eV either way. Silica's is 9.9 eV against a measured 8.9 (Afanas'ev and Stesmans, 2000)."], "quench_ps": 15.0, "partly_crystallised": false, "density_g_cm3": 4.523, "optical_permittivity_zz": 3.156, "gap_ev": {"r2scan": 2.834, "hse06": 4.01, "dielectric_dependent_pbe0": 5.437, "dielectric_dependent_pbe0_with_vibrations": 4.945}, "cations": {"Ga": {"anions_around": 4.341, "median_bond_angstrom": 1.865}, "Si": {"anions_around": 4.0, "median_bond_angstrom": 1.621}}, "largest_force_left_ev_angstrom": 0.033, "structure_from_learned_potential": {"lattice_angstrom": [[11.789, 0.0, 0.0], [0.0, 11.789, 0.0], [0.0, 0.0, 11.789]], "sites_fractional": [["O", 0.3285, 0.5472, 0.2371], ["O", 0.8893, 0.7025, 0.5417], ["O", 0.3634, 0.6528, 0.9961], ["O", 0.5833, 0.8159, 0.0364], ["Ga", 0.437, 0.2762, 0.5417], ["O", 0.0189, 0.7821, 0.7481], ["Ga", 0.0739, 0.1406, 0.8028], ["O", 0.6252, 0.7458, 0.784], ["Ga", 0.0754, 0.7445, 0.8898], ["O", 0.4417, 0.7506, 0.2339], ["O", 0.5312, 0.1766, 0.6746], ["O", 0.2642, 0.0874, 0.9888], ["Ga", 0.6694, 0.4035, 0.623], ["O", 0.3312, 0.1221, 0.2608], ["Ga", 0.8255, 0.195, 0.768], ["O", 0.3799, 0.3567, 0.6588], ["Ga", 0.7693, 0.3098, 0.9836], ["Ga", 0.5777, 0.1571, 0.2161], ["Ga", 0.9455, 0.8289, 0.464], ["Ga", 0.3756, 0.5105, 0.3897], ["Ga", 0.502, 0.9208, 0.9484], ["Si", 0.0172, 0.4317, 0.3767], ["Ga", 0.8301, 0.586, 0.4564], ["Ga", 0.6033, 0.0575, 0.6086], ["O", 0.1329, 0.2039, 0.4103], ["Ga", 0.321, 0.3, 0.7932], ["Ga", 0.9001, 0.9574, 0.9612], ["O", 0.9747, 0.6255, 0.9418], ["Ga", 0.5163, 0.7721, 0.6633], ["O", 0.7859, 0.8591, 0.9023], ["O", 0.7118, 0.5279, 0.539], ["Ga", 0.3915, 0.5229, 0.669], ["O", 0.6329, 0.3886, 0.0201], ["O", 0.9394, 0.0837, 0.8746], ["O", 0.6761, 0.8656, 0.2577], ["O", 0.9019, 0.1617, 0.4841], ["Ga", 0.3239, 0.7354, 0.8606], ["Ga", 0.2192, 0.7018, 0.5368], ["O", 0.5293, 0.0157, 0.2616], ["O", 0.1842, 0.2433, 0.8099], ["O", 0.2355, 0.8164, 0.6365], ["O", 0.0913, 0.7423, 0.4502], ["Ga", 0.7849, 0.7564, 0.2679], ["Ga", 0.109, 0.8926, 0.6718], ["O", 0.8109, 0.7199, 0.1178], ["O", 0.0023, 0.4014, 0.5085], ["O", 0.7242, 0.6541, 0.3629], ["O", 0.5421, 0.4973, 0.3494], ["O", 0.5371, 0.2822, 0.2904], ["O", 0.9943, 0.8374, 0.0059], ["O", 0.4122, 0.6722, 0.7372], ["Ga", 0.2758, 0.2236, 0.3704], ["Ga", 0.5327, 0.8707, 0.1818], ["O", 0.7534, 0.085, 0.6678], ["O", 0.3728, 0.1466, 0.4802], ["O", 0.9341, 0.8018, 0.3067], ["O", 0.7348, 0.3723, 0.3485], ["O", 0.1906, 0.6348, 0.8498], ["O", 0.4964, 0.1817, 0.0845], ["Si", 0.8343, 0.1153, 0.1691], ["O", 0.4499, 0.2572, 0.8786], ["Ga", 0.9292, 0.2882, 0.5777], ["Ga", 0.433, 0.6022, 0.1308], ["Si", 0.3386, 0.7859, 0.3251], ["O", 0.5864, 0.0469, 0.4577], ["Ga", 0.9959, 0.1751, 0.3578], ["O", 0.4561, 0.5393, 0.5295], ["O", 0.5667, 0.9235, 0.6766], ["Ga", 0.176, 0.5236, 0.1921], ["O", 0.8239, 0.6066, 0.7604], ["O", 0.921, 0.5273, 0.3462], ["O", 0.9498, 0.0959, 0.2366], ["O", 0.9672, 0.3274, 0.2937], ["O", 0.5902, 0.4779, 0.7365], ["O", 0.0661, 0.6475, 0.181], ["O", 0.6973, 0.5987, 0.9533], ["Si", 0.6749, 0.5164, 0.0662], ["O", 0.204, 0.8259, 0.9251], ["Ga", 0.6917, 0.983, 0.3608], ["Ga", 0.7177, 0.7554, 0.9954], ["Ga", 0.5649, 0.1616, 0.8271], ["Ga", 0.9254, 0.5088, 0.8464], ["O", 0.4049, 0.4478, 0.046], ["O", 0.5862, 0.5837, 0.1407], ["O", 0.2971, 0.4575, 0.8178], ["Ga", 0.9598, 0.6971, 0.0787], ["Ga", 0.2814, 0.5163, 0.9651], ["O", 0.1527, 0.0055, 0.7737], ["Ga", 0.5915, 0.6104, 0.4627], ["O", 0.813, 0.8796, 0.6781], ["O", 0.8152, 0.2501, 0.1236], ["Ga", 0.8767, 0.7394, 0.6941], ["O", 0.3487, 0.356, 0.4184], ["O", 0.1637, 0.4723, 0.0513], ["O", 0.3191, 0.6781, 0.4144], ["Ga", 0.6924, 0.9, 0.7757], ["Ga", 0.8326, 0.383, 0.2328], ["O", 0.87, 0.3736, 0.8927], ["Ga", 0.67, 0.5967, 0.7926], ["O", 0.9684, 0.1948, 0.698], ["O", 0.5835, 0.3308, 0.5046], ["Ga", 0.8653, 0.0215, 0.5736], ["O", 0.6017, 0.0148, 0.8755], ["O", 0.0246, 0.4715, 0.7379], ["Si", 0.6009, 0.3727, 0.3688], ["O", 0.3774, 0.8931, 0.3993], ["Ga", 0.4301, 0.0349, 0.3857], ["O", 0.7944, 0.3194, 0.6573], ["O", 0.7087, 0.2154, 0.8718], ["O", 0.39, 0.8866, 0.848], ["Ga", 0.1627, 0.5242, 0.7414], ["O", 0.5687, 0.7473, 0.5236], ["O", 0.1401, 0.4692, 0.3332], ["Ga", 0.253, 0.9683, 0.8942], ["Ga", 0.0888, 0.7518, 0.2946], ["O", 0.4281, 0.9492, 0.0833], ["O", 0.2377, 0.5619, 0.6106], ["O", 0.8146, 0.9396, 0.4474], ["Ga", 0.4834, 0.3239, 0.018], ["O", 0.0058, 0.9423, 0.562], ["O", 0.7969, 0.4822, 0.1202], ["O", 0.8153, 0.0248, 0.0719], ["O", 0.2238, 0.8114, 0.2547], ["O", 0.7256, 0.1104, 0.2592], ["Ga", 0.3564, 0.0858, 0.1108]]}, "structure_after_r2scan": {"lattice_angstrom": [[11.821, -0.074, -0.24], [-0.074, 11.513, 0.152], [-0.24, 0.152, 11.94]], "sites_fractional": [["O", 0.3282, 0.5441, 0.2344], ["O", 0.8967, 0.705, 0.5452], ["O", 0.3696, 0.6479, 0.9912], ["O", 0.5806, 0.8149, 0.0375], ["Ga", 0.438, 0.2763, 0.5435], ["O", 0.0213, 0.7831, 0.7512], ["Ga", 0.0729, 0.1401, 0.8083], ["O", 0.6265, 0.7445, 0.7788], ["Ga", 0.0779, 0.7435, 0.8934], ["O", 0.4399, 0.7485, 0.2368], ["O", 0.5336, 0.1824, 0.6686], ["O", 0.258, 0.0894, 0.9921], ["Ga", 0.671, 0.4038, 0.6236], ["O", 0.3329, 0.1232, 0.2594], ["Ga", 0.8292, 0.1983, 0.7702], ["O", 0.3747, 0.3544, 0.6557], ["Ga", 0.7697, 0.3075, 0.981], ["Ga", 0.5763, 0.1575, 0.2192], ["Ga", 0.9496, 0.8334, 0.4618], ["Ga", 0.3739, 0.5122, 0.3899], ["Ga", 0.5006, 0.9241, 0.949], ["Si", 0.02, 0.4368, 0.381], ["Ga", 0.8299, 0.5893, 0.4608], ["Ga", 0.6052, 0.0632, 0.6038], ["O", 0.1373, 0.1875, 0.4063], ["Ga", 0.3195, 0.2984, 0.7895], ["Ga", 0.8992, 0.9599, 0.9659], ["O", 0.9792, 0.6212, 0.9442], ["Ga", 0.5156, 0.773, 0.659], ["O", 0.7835, 0.863, 0.9033], ["O", 0.7119, 0.5345, 0.543], ["Ga", 0.3884, 0.5236, 0.6651], ["O", 0.6339, 0.3855, 0.0152], ["O", 0.9389, 0.0904, 0.8816], ["O", 0.6767, 0.8661, 0.254], ["O", 0.9001, 0.1644, 0.4866], ["Ga", 0.3253, 0.7347, 0.8575], ["Ga", 0.2216, 0.7073, 0.5338], ["O", 0.5258, 0.0117, 0.2634], ["O", 0.1806, 0.2492, 0.8111], ["O", 0.2362, 0.8181, 0.6379], ["O", 0.0945, 0.7513, 0.4463], ["Ga", 0.7869, 0.7569, 0.264], ["Ga", 0.1117, 0.894, 0.6732], ["O", 0.8113, 0.7229, 0.1164], ["O", 0.0203, 0.3938, 0.5099], ["O", 0.7243, 0.6599, 0.3653], ["O", 0.539, 0.5039, 0.3516], ["O", 0.5383, 0.285, 0.2891], ["O", 0.9961, 0.8383, 0.0048], ["O", 0.4117, 0.6734, 0.7342], ["Ga", 0.2767, 0.2193, 0.3691], ["Ga", 0.5307, 0.8681, 0.1807], ["O", 0.7535, 0.088, 0.6679], ["O", 0.3773, 0.1421, 0.4793], ["O", 0.9341, 0.8079, 0.3055], ["O", 0.7339, 0.382, 0.349], ["O", 0.1909, 0.6329, 0.8463], ["O", 0.4962, 0.1789, 0.0857], ["Si", 0.8322, 0.1111, 0.1728], ["O", 0.4506, 0.2523, 0.874], ["Ga", 0.9321, 0.2906, 0.5804], ["Ga", 0.4324, 0.5908, 0.1289], ["Si", 0.3359, 0.7827, 0.32], ["O", 0.5896, 0.047, 0.4552], ["Ga", 0.9936, 0.1748, 0.3652], ["O", 0.4573, 0.5391, 0.5311], ["O", 0.5636, 0.9282, 0.675], ["Ga", 0.174, 0.5238, 0.1896], ["O", 0.8256, 0.6062, 0.7635], ["O", 0.9275, 0.5388, 0.3607], ["O", 0.9467, 0.0937, 0.2451], ["O", 0.9621, 0.3314, 0.3011], ["O", 0.5959, 0.4708, 0.7374], ["O", 0.0592, 0.6437, 0.183], ["O", 0.6946, 0.6003, 0.9531], ["Si", 0.6745, 0.5149, 0.0646], ["O", 0.2085, 0.8205, 0.9337], ["Ga", 0.6899, 0.9784, 0.3624], ["Ga", 0.7132, 0.7592, 0.9958], ["Ga", 0.5658, 0.1634, 0.8203], ["Ga", 0.9305, 0.5059, 0.8456], ["O", 0.3991, 0.4362, 0.0483], ["O", 0.5859, 0.5762, 0.1382], ["O", 0.2997, 0.4571, 0.816], ["Ga", 0.9567, 0.695, 0.0752], ["Ga", 0.2783, 0.5124, 0.962], ["O", 0.1505, 0.0047, 0.7795], ["Ga", 0.5913, 0.6165, 0.4629], ["O", 0.8121, 0.8817, 0.6803], ["O", 0.8132, 0.2492, 0.1245], ["Ga", 0.8794, 0.7404, 0.6933], ["O", 0.3488, 0.3548, 0.418], ["O", 0.1628, 0.474, 0.0501], ["O", 0.3135, 0.6732, 0.4118], ["Ga", 0.6922, 0.902, 0.7735], ["Ga", 0.8266, 0.3771, 0.2337], ["O", 0.8755, 0.368, 0.8955], ["Ga", 0.6732, 0.5941, 0.7931], ["O", 0.9684, 0.1896, 0.6984], ["O", 0.5852, 0.3316, 0.5031], ["Ga", 0.8638, 0.0206, 0.578], ["O", 0.6005, 0.0149, 0.8732], ["O", 0.023, 0.4703, 0.7367], ["Si", 0.6005, 0.3771, 0.3694], ["O", 0.3698, 0.8902, 0.3976], ["Ga", 0.4309, 0.0325, 0.3847], ["O", 0.8012, 0.325, 0.6574], ["O", 0.71, 0.2166, 0.8667], ["O", 0.386, 0.8915, 0.8474], ["Ga", 0.1625, 0.5233, 0.7372], ["O", 0.5643, 0.7546, 0.5205], ["O", 0.1404, 0.4699, 0.3309], ["Ga", 0.2528, 0.9677, 0.901], ["Ga", 0.0847, 0.7525, 0.2923], ["O", 0.427, 0.9496, 0.0798], ["O", 0.2347, 0.5623, 0.6085], ["O", 0.8152, 0.9386, 0.4497], ["Ga", 0.4841, 0.3202, 0.0115], ["O", 0.0061, 0.9455, 0.5646], ["O", 0.7972, 0.4834, 0.1219], ["O", 0.8159, 0.0213, 0.0754], ["O", 0.2203, 0.8065, 0.2468], ["O", 0.7245, 0.1081, 0.2583], ["Ga", 0.3546, 0.0862, 0.1126]]}, "run_times": ["r²SCAN and HSE06 on the channel in our DFT code, 2 runs (3 to 12 atoms): 8 to 30 s each on 16 vCPUs (AMD EPYC, Intel Xeon).", "melt, quench and vibrations of the glass with PET-MAD, 6 runs (125 atoms): 2,671 to 3,158 s each on 4 vCPUs (AMD EPYC).", "r²SCAN relaxation of the glass in our DFT code, 6 runs (125 atoms): 157 to 601 s each on 16 vCPUs (AMD EPYC, Intel Xeon).", "levels of the glass in our DFT code, once with HSE06 and twice with dielectric-dependent PBE0, 6 runs (125 atoms): 372 to 672 s each on 16 vCPUs (AMD EPYC).", "melt and quench of the film with PET-MAD, 16 runs (147 atoms): 2,360 to 4,564 s each on 4 vCPUs (AMD EPYC).", "relaxation of the sheet on the film with PET-MAD and D3, 16 runs (183 atoms): 611 to 953 s each on 4 vCPUs (AMD EPYC).", "r²SCAN+rVV10 relaxation of the stack in our DFT code, 16 runs (183 atoms): 59 to 314 s each on 16 vCPUs (AMD EPYC)."]}